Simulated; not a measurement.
{"material": "amorphous SiO₂/largely crystalline HfO₂ with an oxide layer of 75% Sc and 25% P", "family": "dipole layers between amorphous silica and largely crystalline hafnia", "design": {"dopant": "P", "codopant": "Sc", "share": 75}, "added_cations_1e14_per_cm2": {"P": 1.81, "Sc": 5.44}, "method": "Learned potentials made this structure. NEP89 quenched the two films, and PET-MAD relaxed them, and then, with every mass set to 25 u, melted the middle of the stack at 5000 K, held it at 3200 K for 4.5 ps, cooled it to 1400 K in 9 ps and then to 100 K, and relaxed it. r²SCAN at 500 eV (PAW, Γ point, dipole correction) then relaxed it for up to 12 steps, towards 0.12 eV/Å. Atoms tagged 0 stayed where the potentials put them, and those tagged 2 moved as one body. The undoped stacks' and crystalline oxides' values were calculated beforehand in the DFT code, with the same PAW files. A threshold shift is the vacuum step of a blank, which is the same stack with a layer of HfO₂, less this stack's. In trials with P alone, no chain of bonds joined the silica to the hafnia in 3 of 16 cells. The shift of such a cell is that of two separate faces with the oxide between them, and not of a bonded gate stack.", "check_against_measurements": "This method missed its check: for six elements, differences between mean shifts were 0.32 V off, where 0.25 was allowed and predicting no change gives 0.44. That supports a large change's direction, and not its size. The other quantities are unchecked. No measured shift was compared for P. Measured with Sc alone, in other stacks: −0.05 V for a whole film of its oxide, with fixed charge taken out (Adachi et al., ECS Transactions 11(4), 157, 2007).", "limits": "There is no silicon channel, gate metal or fixed charge, and the layer was put at the interface by hand. The potentials have no explicit long-range electrostatics. PET-MAD's energies favour large dipoles more than r²SCAN's do, so it probably exaggerates differences between layers. The slab's free faces can set its gap. The melt's height is fixed by an assumed volume for each oxide, which the added thickness mostly repeats.", "note": "This is one small glass. Its step scatters from glass to glass by 0.6 to 1.2 V, depending on the layer, so only the mean of many is a prediction. A state's shares are as the DFT code divides it among the atoms, and another division would give other shares.", "zero_of_the_shifts": "The blank only adds HfO₂ to HfO₂, which should shift nothing, yet its vacuum step lies 0.26 ± 0.05 V from that of the stack with no layer, for an unknown cause. So the zero of these shifts is unsure by about that much, and those from the blank were mostly more negative than the measured ones. This layer's mean shift is negative from the blank and positive from the stack with no layer, so the calculation doesn't show which way it moves a threshold.", "threshold_shift_of_all_cells_V": {"mean": -0.219, "standard_error": 0.077, "cells": 128, "mean_from_the_stack_with_no_layer": 0.046}, "r2SCAN": {"vacuum_step_hafnia_less_silica_eV": -3.663, "slab_gap_eV": 1.897, "highest_filled_state_shares": {"Si": 0.05, "O": 0.95, "Hf": 0.0, "Sc": 0.0, "P": 0.0}, "lowest_empty_state_shares": {"Si": 0.0, "O": 0.38, "Hf": 0.5, "Sc": 0.11, "P": 0.0}, "threshold_shift_V": 1.879, "largest_force_left_eV_per_angstrom": 0.119, "dopants": {"P": {"effective_coordination_number": 3.97, "oxygen_bond_angstrom": 1.545, "share_of_its_oxygens_on_Si": 0.0, "share_of_its_oxygens_on_Hf": 0.62}, "Sc": {"effective_coordination_number": 4.67, "oxygen_bond_angstrom": 2.053, "share_of_its_oxygens_on_Si": 0.29, "share_of_its_oxygens_on_Hf": 0.67}}, "Si_O_Si_bridges": 45, "oxygens_on_one_Si": 7, "O_O_bonds": 0}, "structure_from_the_learned_potentials": {"cell_angstrom": [10.5, 10.5, 29.0], "elements": "Si Si Si O O Si O Si O O O O O Si O Si O Si O O O Si O O Si O O O O O Si Si Si O Si Si O Si O O O O Si O Si O O O O O Si Si O O O Si Si O O O Si O O Si O O O O O O O O O O Hf O Hf Hf Hf O O Hf O O O O O O Hf Hf O Hf Hf O O Hf Hf O O Hf Hf Hf O O O Hf O Hf O Hf Hf O O O O O Hf O O Hf O O O O O O O O O O Hf O O O O O Hf O O Hf O O O Hf O O O O O O Sc O P O Sc O O O O O O Sc P Sc Sc Sc", "tags": "0111111110000101010111011111001000110011111001111100000000010000100101112111222211211221122121221212212121112212111211221111212112112221212222211111111111111111111111", "positions_angstrom": [[6.223, 4.49, 6.474], [6.017, 4.466, 9.531], [8.294, 2.609, 10.568], [3.72, 2.795, 12.27], [9.222, 9.221, 15.23], [1.302, 5.662, 10.593], [1.048, 4.89, 9.206], [9.374, 7.171, 11.469], [10.376, 5.868, 11.327], [4.187, 0.811, 5.824], [7.568, 8.087, 5.925], [6.368, 3.982, 8.002], [7.666, 4.291, 5.726], [5.093, 6.919, 12.869], [9.73, 7.758, 7.406], [4.496, 1.417, 11.921], [4.166, 2.169, 8.018], [7.407, 1.789, 13.15], [9.373, 4.705, 7.661], [4.778, 3.396, 15.864], [3.862, 0.21, 12.811], [3.018, 9.322, 12.678], [4.89, 8.663, 6.279], [2.065, 9.4, 14.05], [8.705, 0.206, 15.079], [6.041, 6.02, 9.726], [8.234, 7.146, 10.357], [6.577, 9.26, 10.36], [3.679, 10.112, 8.117], [10.27, 10.38, 7.134], [7.268, 10.299, 9.353], [9.988, 9.17, 8.148], [6.169, 7.696, 6.734], [6.127, 0.39, 8.299], [6.639, 7.547, 10.08], [3.849, 4.304, 11.622], [9.416, 6.224, 5.377], [9.2, 7.764, 5.872], [9.631, 3.19, 9.892], [2.316, 4.804, 11.491], [3.767, 7.925, 12.875], [10.357, 8.454, 11.113], [1.267, 8.553, 10.311], [8.571, 9.499, 8.825], [10.389, 3.931, 8.673], [6.028, 7.404, 11.696], [7.888, 1.141, 10.069], [7.105, 3.667, 10.438], [1.972, 7.098, 10.248], [7.426, 2.749, 14.492], [9.216, 4.729, 6.03], [3.746, 9.859, 6.497], [6.428, 7.874, 8.358], [5.076, 3.48, 5.869], [2.205, 9.547, 5.957], [0.645, 10.102, 5.801], [0.906, 2.618, 6.131], [0.977, 9.071, 8.768], [0.717, 1.18, 5.329], [4.563, 4.044, 10.185], [3.995, 2.358, 6.398], [5.842, 6.102, 6.436], [2.51, 2.918, 6.006], [4.596, 0.791, 8.78], [4.432, 0.994, 10.369], [0.59, 2.769, 7.751], [10.373, 3.712, 5.455], [2.219, 9.474, 11.27], [10.183, 8.895, 5.106], [5.7, 7.054, 14.397], [7.853, 0.337, 13.706], [4.604, 5.364, 12.598], [9.77, 4.649, 22.072], [8.454, 3.616, 16.703], [7.828, 5.072, 18.031], [0.998, 4.587, 16.482], [1.021, 0.514, 22.365], [6.27, 8.422, 23.462], [2.766, 3.175, 23.464], [6.27, 9.896, 22.073], [3.26, 2.932, 17.802], [9.774, 2.066, 19.823], [6.269, 1.923, 21.879], [1.066, 0.767, 20.244], [4.387, 8.549, 19.496], [4.518, 1.879, 23.837], [1.019, 1.884, 23.837], [4.5, 3.255, 20.054], [6.339, 2.277, 19.807], [9.769, 3.177, 23.464], [2.771, 9.899, 22.079], [9.667, 7.405, 19.756], [6.266, 3.174, 23.464], [8.263, 3.34, 19.545], [1.02, 7.132, 23.838], [9.772, 8.426, 23.466], [4.705, 10.067, 18.108], [2.77, 1.926, 21.879], [5.942, 6.179, 18.082], [4.519, 0.512, 22.364], [4.517, 5.76, 22.358], [8.078, 10.074, 18.475], [6.272, 7.172, 21.875], [4.546, 6.093, 20.262], [8.015, 1.879, 23.836], [0.925, 9.859, 18.535], [6.463, 8.816, 17.882], [2.897, 1.869, 19.737], [8.02, 7.129, 23.831], [1.019, 5.765, 22.362], [6.198, 7.468, 19.738], [1.015, 4.326, 23.891], [6.236, 3.594, 18.126], [1.009, 3.155, 19.417], [1.279, 9.942, 16.42], [4.518, 4.32, 23.885], [1.027, 4.876, 18.496], [0.964, 8.53, 20.091], [9.775, 1.928, 21.881], [2.77, 8.424, 23.464], [2.537, 2.122, 15.509], [7.805, 6.422, 16.348], [0.999, 6.009, 20.218], [8.041, 0.809, 20.222], [8.018, 4.321, 23.887], [7.84, 6.078, 20.01], [9.772, 9.898, 22.078], [7.915, 8.624, 19.994], [9.825, 0.773, 18.305], [6.268, 4.646, 22.072], [2.712, 7.322, 19.726], [7.813, 0.591, 16.382], [4.521, 7.127, 23.831], [2.768, 7.176, 21.877], [9.78, 7.178, 21.878], [2.798, 0.298, 18.427], [8.018, 5.761, 22.36], [2.002, 8.081, 17.912], [2.766, 4.648, 22.076], [8.019, 0.51, 22.364], [4.522, 9.569, 23.889], [8.018, 9.57, 23.89], [1.022, 9.574, 23.894], [2.32, 8.222, 15.924], [4.596, 1.108, 16.567], [6.357, 0.916, 18.321], [8.892, 7.198, 13.003], [10.497, 5.019, 14.358], [9.953, 1.363, 14.933], [8.557, 2.45, 12.203], [4.538, 4.696, 18.687], [9.751, 5.819, 18.356], [0.976, 5.66, 15.364], [2.386, 6.184, 15.059], [6.616, 2.343, 16.473], [0.335, 7.02, 15.809], [9.657, 8.743, 18.21], [4.192, 8.682, 16.493], [6.014, 1.646, 12.411], [2.824, 5.703, 18.388], [4.612, 0.744, 20.158], [9.311, 3.38, 15.002], [3.748, 2.411, 16.394], [8.989, 7.327, 14.897], [5.965, 7.359, 16.303], [1.365, 0.616, 14.929]]}, "structure_after_r2SCAN": {"cell_angstrom": [10.5, 10.5, 29.0], "elements": "Si Si Si O O Si O Si O O O O O Si O Si O Si O O O Si O O Si O O O O O Si Si Si O Si Si O Si O O O O Si O Si O O O O O Si Si O O O Si Si O O O Si O O Si O O O O O O O O O O Hf O Hf Hf Hf O O Hf O O O O O O Hf Hf O Hf Hf O O Hf Hf O O Hf Hf Hf O O O Hf O Hf O Hf Hf O O O O O Hf O O Hf O O O O O O O O O O Hf O O O O O Hf O O Hf O O O Hf O O O O O O Sc O P O Sc O O O O O O Sc P Sc Sc Sc", "tags": "0111111110000101010111011111001000110011111001111100000000010000100101112111222211211221122121221212212121112212111211221111212112112221212222211111111111111111111111", "positions_angstrom": [[6.223, 4.49, 6.474], [6.012, 4.462, 9.517], [8.297, 2.621, 10.533], [3.691, 2.75, 12.26], [9.338, 9.119, 15.026], [1.318, 5.635, 10.556], [1.07, 4.884, 9.166], [9.38, 7.146, 11.378], [10.387, 5.852, 11.272], [4.187, 0.811, 5.824], [7.568, 8.087, 5.925], [6.368, 3.982, 8.002], [7.666, 4.291, 5.726], [5.125, 6.838, 12.762], [9.73, 7.758, 7.406], [4.447, 1.372, 11.89], [4.166, 2.169, 8.018], [7.387, 1.652, 13.008], [9.373, 4.705, 7.661], [4.764, 3.25, 15.643], [3.829, 0.169, 12.813], [3.058, 9.249, 12.575], [4.89, 8.663, 6.279], [2.015, 9.25, 13.878], [8.723, 0.064, 14.874], [5.987, 6.012, 9.717], [8.249, 7.121, 10.263], [6.585, 9.257, 10.357], [3.679, 10.112, 8.117], [10.27, 10.38, 7.134], [7.267, 10.294, 9.343], [9.988, 9.17, 8.148], [6.169, 7.696, 6.734], [6.127, 0.39, 8.299], [6.647, 7.539, 10.026], [3.833, 4.242, 11.571], [9.416, 6.224, 5.377], [9.2, 7.764, 5.872], [9.656, 3.193, 9.91], [2.303, 4.753, 11.466], [3.815, 7.868, 12.832], [10.385, 8.429, 11.1], [1.284, 8.519, 10.271], [8.571, 9.499, 8.825], [10.389, 3.931, 8.673], [6.081, 7.382, 11.655], [7.878, 1.148, 10.066], [7.121, 3.695, 10.438], [1.997, 7.069, 10.235], [7.364, 2.565, 14.379], [9.216, 4.729, 6.03], [3.746, 9.859, 6.497], [6.428, 7.874, 8.358], [5.076, 3.48, 5.869], [2.205, 9.547, 5.957], [0.645, 10.102, 5.801], [0.906, 2.618, 6.131], [0.977, 9.071, 8.768], [0.717, 1.18, 5.329], [4.566, 3.975, 10.155], [3.995, 2.358, 6.398], [5.842, 6.102, 6.436], [2.51, 2.918, 6.006], [4.596, 0.791, 8.78], [4.362, 0.942, 10.358], [0.59, 2.769, 7.751], [10.373, 3.712, 5.455], [2.275, 9.442, 11.181], [10.183, 8.895, 5.106], [5.754, 6.918, 14.274], [7.861, 0.189, 13.505], [4.613, 5.303, 12.518], [9.753, 4.497, 21.812], [8.457, 3.478, 16.471], [7.826, 4.925, 17.782], [1.006, 4.42, 16.229], [1.004, 0.362, 22.104], [6.253, 8.27, 23.201], [2.749, 3.024, 23.204], [6.253, 9.744, 21.812], [3.25, 2.766, 17.565], [9.767, 1.91, 19.561], [6.252, 1.772, 21.619], [1.042, 0.612, 19.994], [4.382, 8.396, 19.26], [4.501, 1.727, 23.577], [1.002, 1.732, 23.577], [4.48, 3.106, 19.811], [6.323, 2.13, 19.557], [9.752, 3.026, 23.204], [2.754, 9.747, 21.818], [9.665, 7.254, 19.498], [6.249, 3.022, 23.203], [8.256, 3.176, 19.315], [1.002, 6.98, 23.577], [9.756, 8.274, 23.206], [4.686, 9.916, 17.852], [2.753, 1.774, 21.618], [5.913, 6.023, 17.853], [4.502, 0.36, 22.103], [4.5, 5.608, 22.097], [8.079, 9.928, 18.216], [6.256, 7.02, 21.615], [4.528, 5.933, 20.014], [7.998, 1.727, 23.575], [0.917, 9.708, 18.281], [6.45, 8.677, 17.669], [2.878, 1.723, 19.479], [8.003, 6.977, 23.57], [1.002, 5.613, 22.101], [6.187, 7.314, 19.49], [0.998, 4.174, 23.63], [6.233, 3.452, 17.904], [0.998, 3.001, 19.158], [1.312, 9.814, 16.207], [4.501, 4.168, 23.625], [1.019, 4.72, 18.24], [0.955, 8.378, 19.85], [9.758, 1.776, 21.62], [2.753, 8.272, 23.204], [2.51, 1.977, 15.285], [7.822, 6.313, 16.205], [1.003, 5.85, 19.967], [8.042, 0.645, 19.97], [8.001, 4.17, 23.626], [7.819, 5.915, 19.776], [9.755, 9.747, 21.817], [7.915, 8.457, 19.745], [9.823, 0.632, 18.038], [6.252, 4.494, 21.812], [2.706, 7.17, 19.463], [7.801, 0.397, 16.174], [4.504, 6.975, 23.57], [2.751, 7.024, 21.617], [9.763, 7.026, 21.618], [2.793, 0.149, 18.204], [8.001, 5.609, 22.099], [2.014, 7.942, 17.68], [2.749, 4.496, 21.815], [8.002, 0.358, 22.104], [4.504, 9.417, 23.628], [8.001, 9.419, 23.629], [1.005, 9.422, 23.634], [2.32, 8.08, 15.669], [4.572, 0.95, 16.32], [6.34, 0.777, 18.084], [8.846, 7.154, 12.894], [10.413, 4.957, 14.167], [9.928, 1.261, 14.749], [8.554, 2.435, 12.18], [4.521, 4.532, 18.418], [9.748, 5.653, 18.135], [0.954, 5.529, 15.149], [2.352, 6.042, 14.793], [6.602, 2.177, 16.268], [0.353, 6.875, 15.684], [9.655, 8.592, 17.965], [4.182, 8.54, 16.28], [5.984, 1.573, 12.309], [2.81, 5.551, 18.126], [4.597, 0.598, 19.918], [9.263, 3.259, 14.724], [3.734, 2.258, 16.147], [9.012, 7.208, 14.755], [5.959, 7.237, 16.135], [1.33, 0.482, 14.704]]}, "run_times": ["melt and quench of 2 cells with the learned potential PET-MAD, 64 runs (166 atoms): 2,189 to 5,757 s each on 4 vCPUs (AMD EPYC, Intel Xeon).", "r²SCAN relaxation, 128 runs (166 atoms): 149 to 872 s each on 16 vCPUs (AMD EPYC, Intel Xeon).", "HSE06 single point, 4 runs (166 atoms): 520 to 951 s each on 16 vCPUs (AMD EPYC, Intel Xeon)."]}